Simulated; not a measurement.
{"formula": "Cs2Ag2BaI6", "space_group": "C2/m", "property": "Bader charges", "method": {"name": "r²SCAN+rVV10, with Bader's analysis of the density", "program": "our DFT code", "known_error": "In our tests on over 100 crystals, our DFT code's and VASP's mean charges of an element differed by 0.01 e in the median, and by about 0.3 e at most, in perchlorates, where our DFT code's match a calculation with all the electrons."}, "notes": ["A Bader charge is not an oxidation state: in a salt it's usually smaller, and in an alloy it also counts how the atoms share the space.", "Our own script averages the atoms' charges, and gives any maximum of the density on a bond between two like atoms of a non-metal or metalloid to those atoms.", "The values leave out spin–orbit coupling.", "The remaining notes are on the crystal's structure and ground state.", "r²SCAN+rVV10 puts Cu's and Ag's filled d levels too high, so such a compound's gap is typically 1 to 2 eV too narrow, and can close."], "caution": "The crystal's structure or ground state is in some doubt; see the notes after the results.", "structure": {"cell": {"a": 15.662, "b": 8.697, "c": 8.8, "beta": 119.44}, "sites": [["Cs", "4i", 0.2411, 0, 0.712], ["Ag", "4i", 0.4442, 0, 0.313], ["Ba", "2a", 0, 0, 0], ["I", "4i", 0.2446, 0, 0.1497], ["I", "8j", 0.062, 0.2539, 0.3309]], "relaxed_in": "r²SCAN+rVV10", "starting_structure": "a calculated one from the Alexandria database"}, "values": {"mean_charges_e": {"Cs": 0.85, "Ag": 0.32, "Ba": 1.49, "I": -0.64}, "mean_basin_volumes_Å3": {"Cs": 43.8, "Ag": 24.9, "Ba": 29.4, "I": 56.4}}, "ground_state": {"method": "r²SCAN+rVV10", "program": "our DFT code", "energy_above_hull_meV_per_atom": 88, "magnetic_order": "none"}, "notes_on_the_results": {"notes": ["The basins leave out 3% of the cell, where the density is under 0.001 electrons per bohr³.", "The remaining notes are on the crystal's structure and ground state.", "The crystal's relaxation moved far from the starting structure."]}, "run_times": {"this_property": ["Our DFT code, r²SCAN+rVV10 single point with Bader charges (11 atoms, 72 k-points): 22 s on 16 vCPUs (Intel Xeon)."]}}